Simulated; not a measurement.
{"formula": "Ta4GaGe", "space_group": "P4/mcc", "property": "Bader charges", "method": {"name": "r²SCAN, with Bader's analysis of the density", "program": "our DFT code", "known_error": "In our tests on over 100 crystals, our DFT code's and VASP's mean charges of an element differed by 0.01 e in the median, and by about 0.3 e at most, in perchlorates, where our DFT code's match a calculation with all the electrons."}, "notes": ["A Bader charge is not an oxidation state: in a salt it's usually smaller, and in an alloy it also counts how the atoms share the space.", "Our own script averages the atoms' charges, and gives any maximum of the density on a bond between two like atoms of a non-metal or metalloid to those atoms.", "Electrons between the atoms, as in an electride, count as an atom's unless the density has a maximum there.", "The values leave out spin–orbit coupling."], "structure": {"cell": {"a": 6.241, "c": 5.155}, "sites": [["Ta", "8m", 0.159, 0.3415, 0], ["Ga", "2a", 0, 0, 0.25], ["Ge", "2c", 0.5, 0.5, 0.25]], "relaxed_in": "r²SCAN", "starting_structure": "a calculated one from the Alexandria database"}, "values": {"mean_charges_e": {"Ta": 0.63, "Ga": -1.18, "Ge": -1.34}, "mean_basin_volumes_Å3": {"Ta": 16.8, "Ga": 16.1, "Ge": 17.1}}, "ground_state": {"method": "r²SCAN", "program": "our DFT code", "energy_above_hull_meV_per_atom": 37, "magnetic_order": "none"}, "run_times": {"this_property": ["Our DFT code, r²SCAN single point with Bader charges (12 atoms, 432 k-points): 45 s on 4 vCPUs (AMD EPYC)."]}}